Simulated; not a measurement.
{"material": "MoSeTe on MoTeS", "family": "stacked monolayers of transition-metal dichalcogenides", "design": {"first": "MoTeS", "second": "MoSeTe"}, "what": "The band offsets of one monolayer on another. The barrier for an electron is the second sheet's conduction edge less the first's, and for a hole the first's valence edge less the second's. Where a sheet's two faces are of different elements, the one named last faces the other sheet. A polar sheet's free structure may be given either way up. No sheet's stability was tested. Structures are Cartesian, in Å.", "method": "Each free sheet is relaxed in r²SCAN+rVV10 within its structure type, after a rough relaxation in PBEsol. Its band edges against the vacuum are HSE06's, with r²SCAN's shift by spin–orbit coupling. A slightly strained common cell, relaxed in r²SCAN+rVV10, adds the dipole that joining makes. It stands for a twisted or incommensurate stack, on which the spacing and binding depend. The sheets' mixing of states and screening of each other are left out, as are excitons, and an alloy is one ordered cell. All is in VASP, without spin polarisation.", "check_against_measurements": {"summary": "Five measured barriers for electrons, all between dichalcogenides of Mo, W or Pt, were missed by 0.07 eV on average, and the difference between two that share a sheet by 0.13 eV, against 0.29 for predicting no change. Three are differences of excitons' energies that neglect their binding, so are probably too small (Baranowski 2017, Catanzaro 2023, Zhao 2024), one is converted from a valence offset (Li 2021, with Goryca 2019's gaps), and the only one from tunnelling spectra was missed by 0.26 eV (Zhang 2025). No polar sheet, no sheet of Zr, Hf or Pd, and no gap or binding energy was checked.", "properties": {"barrier for electrons": {"bar": "missed, with only five measured junctions and four independent changes, where it asks for six of each (their error in a change was 0.13 eV, against 0.29 for predicting none)", "least_change_taken_as_resolved": "0.3 eV"}}, "failed": {"barrier for holes": "an error in a change of 1.12 eV, against a bar of 0.35 and 1.07 for predicting no change, mostly through three doubtful measurements among nine"}}, "caution": "Some of these results are doubtful; see the notes after them.", "first": {"name": "MoTeS", "formula": "MoTeS", "structure_type": "trigonal prisms, like MoS₂", "edges_against_the_facing_vacuum_eV": {"r2SCAN": {"valence": -6.036, "conduction": -4.918}, "HSE06": {"valence": -6.316, "conduction": -4.807}, "HSE06_with_spin_orbit_shift": {"valence": -6.302, "conduction": -4.812}}, "edges_in_this_cell's_zone": ["0.06 Å⁻¹ from Γ", "K"], "gap_eV": 1.49, "least_direct_gap_eV": 1.747, "vacuum_rise_from_far_to_facing_side_eV": 1.564, "before_relaxing": {"symbols": ["S", "Mo", "Te"], "cell": [[3.1571, 0.0, 0.0], [-1.57855, 2.734129, 0.0], [0.0, 0.0, 17.622371]], "positions": [[-0.0, 1.822753, 7.0], [0.0, 0.0, 8.576602], [-0.0, 1.822753, 10.622371]]}, "relaxed": {"symbols": ["S", "Mo", "Te"], "cell": [[3.353592, 0.0, 0.0], [-1.676796, 2.904296, 0.0], [0.0, 0.0, 17.358721]], "positions": [[-0.0, 1.936197, 7.0], [-0.0, 0.0, 8.468787], [-0.0, 1.936197, 10.358721]]}}, "second": {"name": "MoSeTe", "formula": "MoTeSe", "structure_type": "trigonal prisms, like MoS₂", "edges_against_the_facing_vacuum_eV": {"r2SCAN": {"valence": -4.926, "conduction": -3.547}, "HSE06": {"valence": -5.104, "conduction": -3.388}, "HSE06_with_spin_orbit_shift": {"valence": -4.988, "conduction": -3.395}}, "edges_in_this_cell's_zone": ["K", "K"], "gap_eV": 1.592, "least_direct_gap_eV": 1.592, "vacuum_rise_from_far_to_facing_side_eV": -0.82, "before_relaxing": {"symbols": ["Se", "Mo", "Te"], "cell": [[3.3536, 0.0, 0.0], [-1.6768, 2.904303, 0.0], [0.0, 0.0, 17.613473]], "positions": [[-0.0, 1.936202, 7.0], [0.0, 0.0, 8.674731], [-0.0, 1.936202, 10.613473]]}, "relaxed": {"symbols": ["Se", "Mo", "Te"], "cell": [[3.423682, 0.0, 0.0], [-1.711841, 2.964995, 0.0], [0.0, 0.0, 17.458476]], "positions": [[-0.0, 1.976664, 7.0], [-0.0, 0.0, 8.606471], [-0.0, 1.976664, 10.458476]]}}, "alignment": "type II, with electrons in MoTeS and holes in MoSeTe, 0.40 eV apart", "barriers_from_first_into_second_eV": {"electron": 1.194, "hole": -1.091}, "stack": {"principal_strains": [[0.0105, 0.0105], [-0.0102, -0.0102]], "spacing_A": 3.588, "rigid_binding_meV_per_A2": 18.22, "rise_of_second_sheet_by_the_dipole_eV": -0.223, "before_relaxing": {"symbols": ["S", "Mo", "Te", "S", "Mo", "Te", "S", "Mo", "Te", "S", "Mo", "Te", "S", "Mo", "Te", "S", "Mo", "Te", "S", "Mo", "Te", "Se", "Mo", "Te", "Se", "Mo", "Te", "Se", "Mo", "Te", "Se", "Mo", "Te", "Se", "Mo", "Te", "Se", "Mo", "Te", "Se", "Mo", "Te"], "cell": [[8.96597, 0.0, 0.0], [-4.482985, 7.764757, 0.0], [0.0, 0.0, 24.309197]], "positions": [[3.842559, 0.739501, 10.358721], [5.763838, 1.109251, 8.889934], [3.842559, 0.739501, 7.0], [3.202133, 4.067254, 10.358721], [5.123412, 4.437004, 8.889934], [3.202133, 4.067254, 7.0], [0.640427, 1.848752, 10.358721], [2.561706, 2.218502, 8.889934], [0.640427, 1.848752, 7.0], [2.561707, 7.395007, 10.358721], [0.0, 0.0, 8.889934], [2.561707, 7.395007, 7.0], [1e-06, 5.176505, 10.358721], [1.92128, 5.546255, 8.889934], [1e-06, 5.176505, 7.0], [6.404265, 2.958003, 10.358721], [-0.640426, 3.327753, 8.889934], [6.404265, 2.958003, 7.0], [-3.202131, 6.285756, 10.358721], [-1.280852, 6.655506, 8.889934], [-3.202131, 6.285756, 7.0], [2.23128, 4.976754, 17.309197], [1.590853, 6.825506, 15.702726], [2.23128, 4.976754, 13.850721], [4.792986, 2.758252, 17.309197], [4.152559, 4.607004, 15.702726], [4.792986, 2.758252, 13.850721], [7.354691, 0.53975, 17.309197], [6.714265, 2.388502, 15.702726], [7.354691, 0.53975, 13.850721], [-0.970852, 3.867503, 17.309197], [-1.611279, 5.716255, 15.702726], [-0.970852, 3.867503, 13.850721], [1.590853, 1.649001, 17.309197], [0.950427, 3.497753, 15.702726], [1.590853, 1.649001, 13.850721], [-0.330426, 7.195256, 17.309197], [3.512132, 1.279251, 15.702726], [-0.330426, 7.195256, 13.850721], [5.433412, 6.086005, 17.309197], [0.31, 0.17, 15.702726], [5.433412, 6.086005, 13.850721]]}, "relaxed": {"symbols": ["S", "Mo", "Te", "S", "Mo", "Te", "S", "Mo", "Te", "S", "Mo", "Te", "S", "Mo", "Te", "S", "Mo", "Te", "S", "Mo", "Te", "Se", "Mo", "Te", "Se", "Mo", "Te", "Se", "Mo", "Te", "Se", "Mo", "Te", "Se", "Mo", "Te", "Se", "Mo", "Te", "Se", "Mo", "Te"], "cell": [[8.96597, 0.0, 0.0], [-4.482985, 7.764757, 0.0], [0.0, 0.0, 24.409096]], "positions": [[3.84187, 0.74218, 10.338244], [5.763881, 1.109406, 8.878336], [3.842549, 0.739393, 7.000846], [3.202844, 4.065667, 10.337503], [5.123677, 4.436643, 8.877649], [3.202226, 4.067236, 7.000651], [0.635292, 1.851448, 10.333491], [2.561151, 2.218213, 8.877336], [0.640553, 1.848329, 7.000347], [2.559246, 7.388929, 10.333603], [-0.000602, 2.7e-05, 8.877316], [2.562086, 7.395364, 7.000455], [0.001258, 5.176975, 10.338364], [1.921708, 5.545322, 8.875894], [-0.000109, 5.176635, 7.000391], [6.406533, 2.95804, 10.339681], [-0.641166, 3.328359, 8.875962], [6.40397, 2.95812, 7.000905], [-3.197896, 6.287476, 10.326623], [-1.279854, 6.656418, 8.876538], [-3.202508, 6.285835, 7.0], [2.231319, 4.976662, 17.408285], [1.59072, 6.826175, 15.790689], [2.229393, 4.979686, 13.921453], [4.792699, 2.758254, 17.409096], [4.150828, 4.605798, 15.791344], [4.79143, 2.757217, 13.919533], [7.354711, 0.539881, 17.40856], [6.713747, 2.389655, 15.791012], [7.355861, 0.544462, 13.924724], [-0.970066, 3.867947, 17.408826], [-1.610725, 5.715171, 15.790916], [-0.971677, 3.865992, 13.919988], [1.590932, 1.649294, 17.408582], [0.950576, 3.498059, 15.789758], [1.596263, 1.647178, 13.924793], [-0.33051, 7.194897, 17.408659], [3.513534, 1.278618, 15.791293], [-0.329721, 7.193392, 13.921519], [5.433301, 6.085607, 17.408832], [0.310203, 0.170852, 15.792231], [5.430198, 6.084327, 13.930466]]}}, "notes_on_the_results": {"warnings": ["Whatever its alignment is said to be, the junction has next to no gap, by HSE06's or r²SCAN's edges or at the k-points of the strained stack. Electrons can then cross between the sheets, which the stack's coarse k-mesh counts badly, so the dipole, the barriers and the type of alignment are unreliable."]}, "run_times": ["r²SCAN+rVV10 relaxation of a free sheet in VASP, on 10×10 k-points (3 atoms): 472 s on 16 vCPUs (Intel Xeon).", "r²SCAN and HSE06 bands of a free sheet in VASP, on 18×18 k-points, 2 runs (3 atoms): 262 to 312 s each on 16 vCPUs (Intel Xeon).", "r²SCAN bands of a free sheet with spin–orbit coupling in VASP, on 36×36 k-points, 2 runs (3 atoms): 416 to 470 s each on 16 vCPUs (Intel Xeon).", "r²SCAN+rVV10 relaxation of a free sheet in VASP, on 9×9 k-points (3 atoms): 276 s on 16 vCPUs (Intel Xeon).", "r²SCAN+rVV10 search for the stack's spacing in VASP, on 3×3 k-points (42 atoms): 1,807 s on 16 vCPUs (Intel Xeon).", "r²SCAN+rVV10 relaxation of the stack in VASP, on 3×3 k-points (42 atoms): 1,615 s on 16 vCPUs (Intel Xeon).", "r²SCAN+rVV10 energy and dipole of the stack in VASP, on 3×3 k-points (42 atoms): 3,521 s on 16 vCPUs (AMD EPYC).", "r²SCAN+rVV10 energy and dipole of the stack's lower sheet in VASP, on 3×3 k-points (21 atoms): 509 s on 16 vCPUs (AMD EPYC).", "r²SCAN+rVV10 energy and dipole of the stack's upper sheet in VASP, on 3×3 k-points (21 atoms): 668 s on 16 vCPUs (AMD EPYC)."]}